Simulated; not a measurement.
{"step": "CH3CHOH* → CH2CHOH* + H*", "face": "Mo(110)", "about": "Part of a network of reactions for the thermal atomic layer deposition of Mo on itself. The slab was cut from the crystal at rev-vdW-DF2's lattice (a = 3.149 Å), and is 6.7 Å thick, with its lowest 50% of atoms held. In rev-vdW-DF2's tests of this slab with Cl, CO and an adatom, a finer k-mesh than the energies' moved an energy of adsorption by up to 0.03 eV (1.5%), a wider cell (where the site was the same) by 0.02 eV (0.8%), and more held layers by 0.02 eV (0.9%), where the percentages are of those energies' mean size. ", "method": "Plane-wave PAW DFT in our DFT code. rev-vdW-DF2 made the structures and vibrations, from starts that learned potentials proposed, and r²SCAN+rVV10, optB88-vdW and RPBE are single points on those structures. optB88-vdW is close kin to rev-vdW-DF2, so their agreement shows little, and RPBE has no dispersion, so it binds large fragments too weakly. A star marks what is adsorbed. Each fragment is alone in its cell on a clean face, where a film that grows is crowded and rough. Energies are electronic, with no zero-point energy unless they say so. The slab is Mo64, with its lowest 32 atoms held, in a cell of 1.12 nm² by 22.5 Å, with a dipole correction. Its k-mesh is 2×2 shifted for structures and 3×3 for energies, which are extrapolated from a Gaussian smearing of 0.2 eV. Each energy had a search for lower electronic states. rev-vdW-DF2's also tested for a magnet, and the other methods have spin only where it found one. Wavenumbers are with the slab held still, so by the reduced mass the stretch of a bond to one of its atoms is too low, by up to about half where that atom is much the lighter. Reactants and products are each at their lowest found, and apart, from runs that aren't among those timed here. Atoms count as bonded within 1.22 times the sum of their covalent radii plus 0.1 Å, and hollows of different stacking aren't told apart.", "search": "The learned potential PET-MAD began 18 scans and 40 guesses with the bonds half made, and refined the lowest, which it also tried at 24 other places. Another learned potential climbed from 32 copies of the lowest tops. DFT tried 2 of the lowest paths, and a lower one may exist. Moves between sites and conformers are taken to be faster than the step. One calculator jumped between all these structures, which is the likely cause of any warning on its trajectory's energy.", "known_errors": ["Against 15 barriers of small molecules on Ru, Rh, Ir and NiAl, derived from measurements (three are those of functionals that match molecular beams, one of them RPBE), the mean absolute error was 0.41 eV (46% of the mean size) in rev-vdW-DF2, 0.50 (55%) in r²SCAN+rVV10, 0.35 (39%) in optB88-vdW and 0.16 (18%) in RPBE. On average rev-vdW-DF2 put the 7 from the gas 0.56 eV (77%) too low, the 5 splittings on the surface 0.29 eV (31%) too low and the 3 recombinations 0.28 eV (22%) too high. In rev-vdW-DF2, 29 differences between them of over 0.2 eV (0.87 on average) were 58% off, and 86% had the right sign. So rev-vdW-DF2 missed our pass mark (0.2 eV and 25%, with differences under 50% off and 85% right in sign). RPBE met it. Trends between faces are barely tested. No measured case had a halogen, a precursor or a large ligand, or was on Mo or a silicide.", "A random 162 steps were searched again on PET-MAD alone, about three times as hard and from another seed. In rev-vdW-DF2 its top was over 0.1 eV lower (about 14% of a typical barrier) in 24, and that much higher in 11. Only 10 of the lower ones were converged saddles that lead to the products, and those were at most 0.5 eV lower.", "As a test of the program alone, VASP made r²SCAN+rVV10 single points on the same structures for 1099 steps of smaller fragments without spin. Its barriers differed from our DFT code's by a mean 0.004 eV (0.6% of their mean size), and by at most 0.03."], "outcome": "The top is a saddle that was converged on DFT's forces, with a negative curvature along its mode. DFT relaxations from its two sides gave the structures before and after it. Those could stop at 0.05 eV/Å, so either may be a shelf and no true minimum.", "top_above_the_reactants_eV": {"rev-vdW-DF2": 0.37, "r²SCAN+rVV10": 0.37, "optB88-vdW": 0.47, "RPBE": 0.51, "range": "0.14 eV, 33% of their mean size (0.10 eV without RPBE)"}, "reaction_energy_eV": {"rev-vdW-DF2": -0.58, "r²SCAN+rVV10": -0.66, "optB88-vdW": -0.49, "RPBE": -0.37, "range": "0.29 eV, 55% of their mean size (0.17 eV without RPBE)", "signs": "agree"}, "rates": {"about": "By transition-state theory, at kT/h over the highest in free energy of the top and the two sides, with no tunnelling, diffusion or count of equivalent paths. Where two fragments meet, a constant is per site, and is to be multiplied by both coverages. The adsorbate's atoms vibrate harmonically on a rigid slab, with imaginary modes and those under 50 cm⁻¹ raised to that, which understates the entropy of what is loosely bound.", "°C": [200, 300, 400], "forward": {"rev-vdW-DF2_zero_point_change_to_the_top_eV": -0.15, "rev-vdW-DF2_prefactor_over_the_top_at_300_°C_per_s": "4.0e+12", "log10_rate_constant_per_s": {"rev-vdW-DF2": [10.2, 10.7, 11.0], "r²SCAN+rVV10": [10.3, 10.7, 11.1], "optB88-vdW": [9.2, 9.9, 10.3], "RPBE": [8.8, 9.5, 10.0], "range": [1.5, 1.2, 1.1], "range_without_RPBE": [1.1, 0.8, 0.8]}}, "backward": {"rev-vdW-DF2_zero_point_change_to_the_top_eV": 0.0, "rev-vdW-DF2_prefactor_over_the_top_at_300_°C_per_s": "2.7e+13", "log10_rate_constant_per_s": {"rev-vdW-DF2": [3.1, 5.0, 6.3], "r²SCAN+rVV10": [2.4, 4.4, 5.8], "optB88-vdW": [3.1, 5.0, 6.3], "RPBE": [4.0, 5.7, 6.9], "range": [1.6, 1.3, 1.1], "range_without_RPBE": [0.7, 0.6, 0.5]}}}, "in_rev-vdW-DF2": {"apart": {"CH3CHOH*": "C to 2 Mo; H to 1 Mo; O to 1 Mo", "CH2CHOH*": "C to 3 Mo; H to 1 Mo; C to 1 Mo; O to 1 Mo", "H*": "H to 3 Mo"}, "along_the_path": {"before": {"eV_against_the_top_on_the_structures_mesh": -0.34, "parting_C1–H3_Å": 1.1, "bonded": "C to 2 Mo; H to 1 Mo; O to 1 Mo"}, "top": {"eV_against_the_top_on_the_structures_mesh": 0.0, "parting_C1–H3_Å": 1.55, "bonded": "C to 1 Mo; H to 1 Mo; C to 2 Mo; O to 1 Mo"}, "after": {"eV_against_the_top_on_the_structures_mesh": -0.42, "parting_C1–H3_Å": 2.42, "bonded": "C to 1 Mo; H to 3 Mo; C to 3 Mo; H to 1 Mo; O to 1 Mo"}}, "at_the_top": {"bonds_to_the_slab_Å": {"C1–Mo(s)": [2.35], "H3–Mo(s)": [1.82], "C5–Mo(s)": [2.26, 2.49], "O7–Mo(s)": [2.26]}, "own_bonds_Å": {"C1–H2": 1.1, "C1–H4": 1.09, "C1–C5": 1.46, "C5–H6": 1.13, "C5–O7": 1.47, "O7–H8": 0.98}, "bader_charge_e": -0.63, "bader_charges_e": {"C1": -0.12, "H2": 0.03, "H3": -0.18, "H4": 0.06, "C5": 0.07, "H6": 0.02, "O7": -1.07, "H8": 0.56}, "work_function_eV": {"clean": 4.84, "with_it": 4.06}, "d_band_centre_of_the_bonded_atoms_when_clean_eV": -0.21, "largest_move_of_a_slab_atom_Å": 0.12, "wavenumbers_cm-1": "942i 106 129 168 297 323 363 424 450 496 752 839 969 1040 1081 1095 1152 1237 1397 1651 2670 2981 3066 3551", "structure_Å": "C1 0.00 0.00 2.45; H2 0.29 0.87 3.06; H3 -0.84 0.86 1.47; H4 -0.84 -0.55 2.88; C5 1.08 -0.82 1.93; H6 1.04 -1.91 2.22; O7 2.44 -0.36 2.22; H8 2.41 0.43 2.81; Mo(s) 0.11 0.11 0.11; Mo(s) 1.05 -2.44 0.04; Mo(s) 2.89 0.14 0.06"}}, "run_times": ["a search for a fragment's poses with the learned potential PET-MAD (72 atoms): 450 s on 16 vCPUs (AMD EPYC).", "a search for a step's saddles with the learned potential PET-MAD (72 atoms): 520 s on 16 vCPUs (AMD EPYC).", "rev-vdW-DF2 search for a saddle and its ends in our DFT code, with the learned potential PET-MAD choosing the steps (72 atoms): 896 s on 16 vCPUs (AMD EPYC).", "rev-vdW-DF2 relaxation of a slab in our DFT code (64 atoms): 29 s on 16 vCPUs (AMD EPYC).", "rev-vdW-DF2 single point on a slab in our DFT code, with a search for lower electronic states, 3 runs (64 to 72 atoms): 19 to 387 s each on 16 vCPUs (AMD EPYC).", "r²SCAN+rVV10 single point on a slab in our DFT code, with a search for lower electronic states, 2 runs (64 to 72 atoms): 123 to 170 s each on 16 vCPUs (AMD EPYC).", "optB88-vdW single point on a slab in our DFT code, with a search for lower electronic states, 2 runs (64 to 72 atoms): 37 to 63 s each on 16 vCPUs (AMD EPYC).", "RPBE single point on a slab in our DFT code, with a search for lower electronic states, 2 runs (64 to 72 atoms): 32 to 46 s each on 16 vCPUs (AMD EPYC).", "searches for saddles and their ends with a learned potential, and not DFT (72 atoms): 13 s on one shared H100.", "rev-vdW-DF2 force constants of an adsorbate by finite differences in our DFT code, 2 runs (72 atoms): 400 to 427 s each on 16 vCPUs (AMD EPYC)."]}